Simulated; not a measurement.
{"formula": "Mg2Au6Ga", "space_group": "P4_2/mnm", "property": "Mössbauer parameters", "of": {"nucleus": "197Au"}, "method": {"name": "r²SCAN", "program": "dft", "known_error": "Those of linear gold(I) were 11 to 38% too small, and those of square-planar gold(III) up to 1.9 mm/s off, most of all where the measured one is near zero."}, "notes": ["Spin–orbit coupling is left out, which can move the gradients at and beside Au. In our tests it moved some heavy elements' by next to nothing, and Bi's in Bi₂Se₃ by over half."], "caution": "Some of these results are doubtful; see the notes after them.", "values": {"sites": {"Au1": {"isomer_shift_mm_per_s": null, "quadrupole_splitting_mm_per_s": -0.17}, "Au2": {"isomer_shift_mm_per_s": null, "quadrupole_splitting_mm_per_s": 0.59, "Vzz_1e21_V_per_m2": 5.46, "asymmetry": 0.29, "Vzz_axis": "at right angles to c"}}}, "structure": {"cell": {"a": 8.443, "c": 4.315}, "sites": [["Mg", "4f", 0.3002, 0.3002, 0], ["Au", "4g", 0.3705, 0.6295, 0], ["Au", "8i", 0.0273, 0.6726, 0], ["Ga", "2a", 0, 0, 0]], "relaxed_in": "r²SCAN", "starting_structure": "a calculated one from the Alexandria database"}, "ground_state": {"method": "r²SCAN", "program": "dft", "energy_above_hull_meV_per_atom": 24, "magnetic_order": "none"}, "notes_on_the_results": {"notes": ["The parameters are for atoms at rest. Velocities are for the γ ray of 77.3 keV. The splitting has the sign of eQVzz, for the ground level's tabulated quadrupole moment Q of +547 mb (Stone, IAEA, INDC(NDS)-0833, 2021). A site's number counts its element's sites in the structure's order.", "At Au1 the isomer shift comes out as +1.76 mm/s.", "At Au1, a coarser mesh of k-points changes the quadrupole splitting by 0.06 mm/s.", "So its gradient, in 10²¹ V/m², isn't given as a value: Vzz = −1.55 at right angles to c and η = 0.54.", "At Au2 the isomer shift comes out as +1.62 mm/s.", "At Au2, a coarser mesh of k-points changes the quadrupole splitting by 0.06 mm/s.", "By Löwdin's projections in the DFT code, Au1's d orbitals hold 9.73 electrons, and dxy + dx²−y² − (dxz + dyz)/2 − dz² is 0.00, with z along the axis of Vzz; Au2's d orbitals hold 9.78 electrons, and dxy + dx²−y² − (dxz + dyz)/2 − dz² is 0.00, with z along the axis of Vzz. These counts move charge from anions to cations, so they compare only between sites with like neighbours, and to about 0.03 electron. A positive imbalance makes Vzz more positive, but uneven p orbitals, which aren't counted, often outweigh it.", "The isomer shift is against a source in Pt, from the density at the nucleus by a straight line that is fitted to the measured shifts of 12 sites. It misses those by nearly a fifth of their range, so the shift isn't given as a value."]}, "run_times": {"this_property": ["r²SCAN single point with electric field gradients (18 atoms, 648 k-points): 63 s on 4 vCPUs (Intel Xeon).", "r²SCAN single point with electric field gradients on a coarser k-mesh as a check (18 atoms, 300 k-points): 53 s on 4 vCPUs (Intel Xeon).", "r²SCAN single point (18 atoms, 300 k-points): 26 s on 16 vCPUs (Intel Xeon).", "Together these used 15 vCPU-minutes."]}}